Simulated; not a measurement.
{"formula": "CrNbF6", "space_group": "P-1", "property": "Bader charges", "method": {"name": "r²SCAN+U (U = 1 eV on Cr), with Bader's analysis of the density", "program": "our DFT code", "known_error": "In our tests on over 100 crystals, our DFT code's and VASP's mean charges of an element differed by 0.01 e in the median, and by about 0.3 e at most, in perchlorates, where our DFT code's match a calculation with all the electrons."}, "notes": ["A Bader charge is not an oxidation state: in a salt it's usually smaller, and in an alloy it also counts how the atoms share the space.", "Our own script averages the atoms' charges, and gives any maximum of the density on a bond between two like atoms of a non-metal or metalloid to those atoms.", "The remaining notes are on the crystal's structure and ground state.", "r²SCAN+U can choose the wrong magnetic order, or give one to a crystal that really has none."], "caution": "The crystal's structure or ground state is in some doubt; see the notes after the results.", "values": {"mean_charges_e": {"Cr": 1.66, "Nb": 2.73, "F": -0.73}, "mean_basin_volumes_Å3": {"Cr": 10.6, "Nb": 10.4, "F": 15.6}}, "structure": {"cell": {"a": 5.174, "b": 5.203, "c": 5.565, "alpha": 63.89, "beta": 89.95, "gamma": 62.65}, "sites": [["Cr", "1a", 0, 0, 0], ["Nb", "1f", 0.5, 0, 0.5], ["F", "2i", 0.1294, 0.1121, 0.2578], ["F", "2i", 0.2542, 0.1207, 0.7571], ["F", "2i", 0.4065, 0.4499, 0.2747]], "relaxed_in": "r²SCAN+U (U = 1 eV on Cr)", "starting_structure": "a calculated one from the Alexandria database"}, "ground_state": {"method": "r²SCAN+U", "program": "our DFT code", "energy_above_hull_meV_per_atom": 30, "magnetic_order": "antiferromagnetic", "kind_of_order_is_decided_in_this_method": false}, "notes_on_the_results": {"notes": ["The remaining notes are on the crystal's structure and ground state.", "The magnetic order is undecided, since the lowest states are too close to rank with confidence.", "The gap depends on the order: in r²SCAN+U and on the same k-points, another state, with a net moment of 5.0 μB per formula unit, has a gap that is 0.15 eV narrower.", "The crystal has moments on Nb, which has no U, and in our tests on such compounds the gap in r²SCAN+U was typically a third of HSE06's."]}, "run_times": {"this_property": ["Our DFT code, r²SCAN+U single point with Bader charges (16 atoms, 196 k-points, spin-polarised): 34 s on 16 vCPUs (AMD EPYC)."]}}